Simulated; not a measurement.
{"formula": "La2O2Te", "space_group": "I4/mmm", "property": "the band gap in LAK, TASK, mTASK or HLE17, semilocal stand-ins for a hybrid", "method": {"name": "a meta-GGA made for gaps, starting from the crystal as relaxed in r²SCAN", "program": "VASP 6.6.1", "settings": {"functional": "mTASK"}, "run_in": "mTASK", "in_general": "Each meta-GGA is self-consistent on the ground state's structure and magnetic order, without spin–orbit coupling. Against measured gaps, our mean signed errors for s–p semiconductors and for insulators over 4.5 eV were: TASK +0.1 and −0.5 eV, mTASK +0.4 and +0.5, LAK −0.2 and −2.4, HLE17 −0.3 and −1.7, and r²SCAN −0.6 and −2.5. All were low for oxides with empty d shells, and TASK averaged −0.7 in oxides and fluorides. VASP gives the levels, and our own scripts find the band edges. Any check in GPAW calls Libxc through a wrapper of our own for LAK and HLE17, and makes some of its PAW files afresh."}, "values": {"band_gap_in_mTASK_in_eV": 3.38, "excess_of_the_least_direct_gap_over_the_band_gap_in_mTASK_in_eV": 0.19}, "structure": {"cell": {"a": 4.131, "c": 13.159}, "sites": [["La", "4e", 0, 0, 0.3409], ["O", "4d", 0, 0.5, 0.25], ["Te", "2a", 0, 0, 0]], "relaxed_in": "r²SCAN", "starting_structure": "a measured one from the Crystallography Open Database"}, "notes_on_the_results": {"notes": ["Band gap in mTASK, by VASP, on the structure that r²SCAN gave: 3.38 eV, indirect, from a point near k = (0.3, 0, 0) to the zone-boundary point k = (0, 0, 1). The least direct gap is 3.57 eV, at Γ. Here k is in the reciprocal axes of the conventional cell.", "Band gap in r²SCAN itself, by our DFT code in the ground state: 2.46 eV, indirect, from a point near k = (0.3, 0, 0) to the zone-boundary point k = (0, 0, 1)."]}, "run_times": {"this_calculation": ["VASP, mTASK ground state and band-edge search (5 atoms, 100 k-points): 1.9 min on 16 vCPUs (Intel Xeon)."]}}